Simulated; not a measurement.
{"formula": "V8C7", "space_group": "P4_332", "property": "core-level shift in X-ray photoemission", "of": {"line": "V 2p", "reference": "vanadium, in space group 229"}, "method": {"name": "r²SCAN without spin–orbit coupling, with a core electron lifted to the Fermi level on one atom in a supercell of 60 atoms, and the valence electrons relaxed (ΔSCF). Our own script subtracts the reference crystal's result", "program": "VASP 6.6.1", "known_error": "In our tests on 43 lines of metals it missed the measured shifts by 0.3 eV on average, and Pd's and Pt's in intermetallics were about 0.6 too high."}, "notes": ["The sites of V are numbered as the structure lists them, and a value without a site is the mean over its atoms.", "A positive shift is a higher binding energy than the reference's. The initial-state part is from the level's depth in the ground state, and the screening part is positive where the hole is screened less well than in the reference. Satellites, vibrations and surfaces are left out.", "The level's depth is from the crystal's own cell, and the screening part from two runs of the supercell with the same settings, with the hole and without. There the hole's atom is a species of its own, and the others may have softer PAW files.", "The reference was calculated at its measured structure."], "values": {"binding_energy_from_the_fermi_level_eV": 513.3, "binding_energy_shift_eV": 1.2, "initial_state_part_eV": 1.23, "screening_part_eV": -0.03, "binding_energy_from_the_fermi_level_by_site_eV": {"V1": 513.49, "V2": 513.23}, "binding_energy_shift_by_site_eV": {"V1": 1.39, "V2": 1.13}, "initial_state_part_by_site_eV": {"V1": 1.45, "V2": 1.15}, "screening_part_by_site_eV": {"V1": -0.06, "V2": -0.02}, "counted_from": "the Fermi level", "reference_counted_from": "the Fermi level"}, "structure": {"cell": {"a": 8.3}, "sites": [["V", "8c", 0.3783, 0.3783, 0.3783], ["V", "24e", 0.1051, 0.1312, 0.8779], ["C", "4a", 0.125, 0.125, 0.125], ["C", "12d", 0.125, 0.3742, 0.8758], ["C", "12d", 0.125, 0.6293, 0.6207]], "relaxed_in": "r²SCAN", "starting_structure": "a calculated one from the Materials Project"}, "ground_state": {"method": "r²SCAN", "program": "our DFT code", "energy_above_hull_meV_per_atom": 3, "magnetic_order": "none"}, "run_times": {"this_property": ["VASP, r²SCAN ground state with its core levels, 2 runs: 14 s (1 atom, 25×25×25 k-mesh) and 41 min (60 atoms, 256 k-points) on 16 vCPUs (AMD EPYC).", "VASP, r²SCAN ΔSCF core-level binding energy from a ground state and a core-hole run, 3 runs: from 2.9 min (27 atoms, 4×4×4 k-mesh) to 20 min (60 atoms, 54 k-points) on 16 vCPUs (AMD EPYC), summing to 37 min.", "Together these used 21 vCPU-hours.", "Its runs, timed or not, include those on its reference."]}}